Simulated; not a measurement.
{"formula": "Ti4CuAg", "space_group": "P4/mmm", "property": "orbital make-up of the electronic states", "method": {"name": "r²SCAN, with Löwdin's projections of the states", "program": "our DFT code", "known_error": "In our tests on 61 crystals, our DFT code and VASP agreed within 0.05 eV on a centre and 1 point on a share nine times in ten, but another choice of orbitals often changes a share by 10 to 60% of itself, and typically moves a centre by 0.1 eV, or by 0.3 for an early metal's d and 0.7 for a metal's p."}, "notes": ["Our DFT code projects the states on free atoms' orbitals, made orthogonal by Löwdin's method, and our own script averages over energy, so counts and shares are approximate.", "A shell's centre is the mean energy of the middle 80% of its filled states, over all its element's atoms, and its marks are the means around their 10% and 90% points. Its count includes its share of the bonds, so a formally empty shell has one too.", "Energies are from the Fermi level, and states are counted down to −12 eV, or −17 for Ti 3d. A shell may have gaps between its marks, so its centre is a mean and needn't be a level. Weight in a distant band can pull a mark far out, and the centre too.", "Densities of states are of both spins, and are converged to about 5%, except beside narrow peaks and in dips. Those at the Fermi level are averaged over about 0.1 eV, so beside a steep edge they take in its tail.", "The rest of the states lies in shells that aren't named, such as most elements' outer s, or in no orbital, as between the atoms. Most metals' empty p shells aren't projected on, so their neighbours' counts and shares take in part of that weight."], "values": {"filled_shells": {"Ti 3d": {"electrons_per_atom": 2.9, "centre_eV": -1.39, "lower_mark_eV": -3.6, "upper_mark_eV": -0.5}, "Cu 3d": {"electrons_per_atom": 9.7, "centre_eV": -3.55, "lower_mark_eV": -4.1, "upper_mark_eV": -2.5}, "Ag 4d": {"electrons_per_atom": 9.7, "centre_eV": -5.39, "lower_mark_eV": -6.1, "upper_mark_eV": -4.3}}, "states_at_the_fermi_level_per_eV_per_atom": 0.57, "mean_states_per_eV_per_atom_in_ranges_from_the_fermi_level": {"−1.5 to 0 eV": 1.09, "−0.3 to 0 eV": 0.52, "0 to 0.3 eV": 0.56, "0 to 1.5 eV": 1.39}, "shares_at_the_fermi_level_percent": {"Ti 3d": 68, "Cu 3d": 2, "Ag 4d": 1, "the rest": 29}, "states_at_the_fermi_level_per_eV_per_atom_of_its_element": {"Ti 3d": 0.57, "Cu 3d": 0.076, "Ag 4d": 0.043}}, "structure": {"cell": {"a": 2.934, "c": 11.245}, "sites": [["Ti", "2g", 0, 0, 0.3186], ["Ti", "2h", 0.5, 0.5, 0.152], ["Cu", "1a", 0, 0, 0], ["Ag", "1d", 0.5, 0.5, 0.5]], "relaxed_in": "r²SCAN", "starting_structure": "a calculated one from the Materials Project"}, "ground_state": {"method": "r²SCAN", "program": "our DFT code", "energy_above_hull_meV_per_atom": 0, "magnetic_order": "none"}, "notes_on_the_results": {"notes": ["Within 1.5 eV of the Fermi level the density of states, per eV and atom and averaged over about 0.1 eV, is highest (2.43) at +1.20 eV. Within 1.5 eV of the Fermi level it is lowest (0.45) at −0.30 eV."]}, "run_times": {"this_property": ["Our DFT code, r²SCAN single point with density of states (6 atoms, 576 k-points, 2,904-point k-mesh for the density of states): 39 s on 4 vCPUs (AMD EPYC)."]}}